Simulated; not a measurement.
{"property": "capture of carriers at a defect's level", "host": "4H-SiC", "formula": "SiC", "space_group": "P6_3mc", "defect": "P on a site of C next to a vacancy of Si", "symbol": "P_C–v_Si", "level": "(-1/-2)", "lies_on": "the hexagonal site of Si and the quasi-cubic site of C", "series": ["Capture at the levels of P_C–v_Si in 4H-SiC", "Capture at the (-1/-2) level of P_C in 4H-SiC, alone and with a neighbouring defect", "Capture at the (-1/-2) level of v_Si in 4H-SiC, alone and with a neighbouring defect"], "method": "Every value is calculated by DFT, and not measured, in our plane-wave PAW DFT code. Each is under its method's name: the screened hybrid HSE06; DD-r²SCAN, which is r²SCAN with a share of 1/ε∞ = 0.151 of unscreened exact exchange; the middle-range hybrid HISS; or plain r²SCAN, whose gap is too narrow. The cell has 160 sites, on r²SCAN's lattice, with a shifted 2×2×2 k-mesh and smooth cutoffs centred on 390 eV (HSE06, DD-r²SCAN, HISS and r²SCAN). Each charge's start came from a search of many sites, shapes and spins in r²SCAN and HSE06, on an earlier build. HSE06 relaxed those starts. To find two states that a downhill path joins, one charge's structure is then given the other charge and relaxed. Each method relaxed both states at those spins, and followed each along the line through the minima, with closed shells kept unpolarised. Lower electronic states were searched for at both minima's structures, and not at the other points. The points take a looser SCF tolerance than the default, which moved a test's energy by under 0.2 meV. Where the carrier leaves its orbital on the defect, the difference of the two curves is extended as a straight line. Levels have Kumagai and Oba's correction (Phys. Rev. B 89, 195205), and count from that method's own band edges. The ions beyond the cell are added, as a second vibration that a point charge displaces, to the relaxation energies, Huang–Rhys factors, light, barriers and cross-sections. Cross-sections follow Alkauskas, Yan and Van de Walle (Phys. Rev. B 90, 075202), on each method's anharmonic curves. All take HSE06's electron–phonon coupling with the bands within 26 meV of the edge, uncorrected for the cell's charge, and a point charge's Sommerfeld factor at HSE06's harmonic mean mass. That analysis is by our own code. There is no spin–orbit coupling, dispersion term, vibrational entropy or narrowing of the gap by vibrations.", "lab_check": {"result": "This kind missed most of the marks that were set before it was compared with measurements. Only its levels passed. The figures are HSE06's, mostly for Si, Ge and GaN, and no gate oxide or silicon nitride was checked.", "levels": "Passed in HSE06 and DD-r²SCAN, and missed in the other two. 55 of 57 were found, and missed by 0.13 eV on average (10% of the gap), and by up to 0.67. DD-r²SCAN's missed by 0.13, HISS's by 0.18 and r²SCAN's by 0.28. Differences within a host missed by 0.14 eV, which is 90% of their mean size, though those over 0.2 eV had the right sign in 93% of pairs. The only three in oxides (Ga₂O₃ and ZnO) were all about 0.4 eV too shallow (34 to 71% of their depth). HSE06's gaps of GaN and AlN are 8% too narrow, and the other hybrids' 5 to 16% too wide. Oxides' gaps may be further off.", "relaxation_energies": "Missed. 20 were too large by 0.17 eV on average (53% of the measured mean), as an offset and not a factor, and the other hybrids' were larger still. In GaN about 0.07 eV of that comes from how the measured ones are defined. Changes within a host were good to 28%, and those over 0.1 eV had the right sign in 96% of pairs. Ten phonon energies were 37% too low, largely as they leave out the ions beyond the cell.", "light": "Missed. All 16 energies were too low, by 0.45 eV on average (17%; DD-r²SCAN's missed by 12% and HISS's by 11%) and by up to 1.3 in ZnO, though changes over 0.2 eV within a host all had the right sign. Ten widths in GaN were within 11% on average, but their order was unreliable.", "cross_sections": "Missed badly. 30 of 44 got a value. The 16 that release under three times their relaxation energy were off by a median factor of 10, and by up to 10⁵. The other 14 were off by a median factor of about 6,000, and by up to 10¹⁰ or more, nearly all too low, as were all 7 at attractive centres.", "barriers": "Missed. The cross-sections' own had a value for only 11, which missed by 0.02 eV on average, or as much as their size. Of the 16 classical barriers on the curves, 8 were under 0.1 eV, and the rest were 0.12 to 2.3 eV. So a high barrier or a small cross-section here doesn't show that the real capture is slow."}, "known_error": "A random sample, of 69 levels of 25 defects, was repeated in HSE06 in a cell about twice as large, at one k-point. In gaps over 2 eV the levels moved by 0.3% of the gap on average, the relaxation energies by 1.5% of their mean and the barriers by 5% of theirs. In narrower gaps those were 1.3%, 7% and 27%, the last mostly in a few cases. Cross-sections typically moved under twofold, but at worst by over 10⁵ (in Ge). By the later, fuller set of those repeats, about one in nine distances between the minima, and one in seven Huang–Rhys factors, moved by 10% or more. Searching 26 crossings in all coordinates changed their barriers by about 20% of their mean, and lowered 5 by over 0.1 eV. In a small cell, VASP's HSE06 repeated 172 sums of the two relaxation energies to 0.3% of their mean in the wider gaps, and to 0.5% in the narrower. In one more it ended in another electronic state, and was 55% higher. A barrier that rests on an extended curve is rough. Searching 61 defects again, with three times the random moves, found a lower state at 7 of their 183 stable charges (4%).", "definitions": "Q is the mass-weighted distance along the straight line from the higher charge's minimum (x = 0) to the lower's (x = 1). A charge's relaxation energy is its energy at the other's structure above its own minimum. Its phonon energy is from the cell's curvature along Q about that minimum, and its Huang–Rhys factor counts the phonons in its relaxation. A barrier on the curves is the least classical energy at which the two states meet, with the carrier at its band's edge. Tunnelling or a crossing off the line can make a real activation energy far lower, and a repulsive centre's field adds to it. Marcus's is (released − λ)²/4λ, for the mean relaxation energy λ, where the two are within twofold. A capture is inverted if it releases more than the final charge's relaxation energy. Light's energies are vertical ones, between the level and that band's edge. They're given where they lie in the gap and both charges keep the carrier on the defect, and don't show that it glows. A width is at half height, for a Gaussian. It takes one vibration along the line for all those in the cell, and so is narrower than they would give wherever soft and stiff ones both take part. A cross-section is for direct capture by many phonons alone, into one final structure, and is the coefficient over √(3kT/m), with the density-of-states mass. It leaves out capture through excited or hydrogen-like states, other vibrations, Auger capture and light, so a real one can be far larger. The carrier is taken to be in its band, though many oxides trap holes by themselves. A host's atom between the sites, with an empty site beside it, has sometimes just swung aside by about 1 Å, with its bonds whole. A small v is a vacancy.", "notes_with_values_in_HSE06_unless_they_name_another_method": ["Some of these results are doubtful; see the notes after them."], "band_gap_eV": {"HSE06": 3.14, "DD-r²SCAN": 3.5, "HISS": 3.68, "r²SCAN": 2.61}, "level_above_valence_band_eV": {"HSE06": 2.64, "DD-r²SCAN": 2.64, "HISS": 2.69, "r²SCAN": 2.16}, "distance_between_the_minima_u½Å": {"HSE06": 2.12, "DD-r²SCAN": 1.99, "HISS": 3.35, "r²SCAN": 1.79}, "longest_move_of_an_atom_Å": {"HSE06": 0.29, "DD-r²SCAN": 0.28, "HISS": 0.46, "r²SCAN": 0.25}, "part_of_each_relaxation_energy_from_ions_beyond_the_cell_eV": 0.09, "states": [{"charge": -1, "net_spin_μB": 0, "structure_in_HSE06": "One P lies about midway between a 4-fold site of Si and a 4-fold site of C, both empty, with 3 C at 2.25 to 2.33 Å and 3 Si at 2.36 to 2.38 Å.", "relaxation_energy_eV": {"HSE06": 0.53, "DD-r²SCAN": 0.5, "HISS": 1.07, "r²SCAN": 0.42}, "phonon_energy_meV": {"HSE06": 30, "DD-r²SCAN": 30, "HISS": 30, "r²SCAN": 30}, "Huang_Rhys_factor": {"HSE06": 16.0, "DD-r²SCAN": 14.0, "HISS": 33.0, "r²SCAN": 12.0}}, {"charge": -2, "net_spin_μB": 1, "structure_in_HSE06": "One P lies 0.69 Å from a 4-fold site of C, with 3 Si at 2.24 to 2.25 Å and 3 C at 2.61 to 2.66 Å. A 4-fold site of Si is empty, 1.19 Å from the P.", "relaxation_energy_eV": {"HSE06": 0.55, "DD-r²SCAN": 0.57, "HISS": 0.83, "r²SCAN": 0.47}, "phonon_energy_meV": {"HSE06": 32, "DD-r²SCAN": 34, "HISS": 33, "r²SCAN": 34}, "Huang_Rhys_factor": {"HSE06": 15.0, "DD-r²SCAN": 15.0, "HISS": 23.0, "r²SCAN": 12.0}}], "electron_capture": {"reaction": "P_C–v_Si(-1) + e⁻ → P_C–v_Si(-2)", "centre": "repulsive", "energy_released_eV": {"HSE06": 0.5, "DD-r²SCAN": 0.86, "HISS": 0.99, "r²SCAN": 0.44}, "barrier_on_the_curves_eV": {"HSE06": 0.0, "DD-r²SCAN": 0.04, "HISS": 0.01, "r²SCAN": 0.0}, "Marcus's_barrier_eV": {"HSE06": 0.0, "DD-r²SCAN": 0.05, "HISS": 0.0, "r²SCAN": 0.0}, "emitted_light_eV": {"DD-r²SCAN": 0.29, "HISS": 0.16}, "absorbed_light_that_frees_the_carrier_eV": {"HSE06": 1.04, "DD-r²SCAN": 1.36, "HISS": 2.06, "r²SCAN": 0.86}, "direct_multiphonon_cross_section_at_300_K_cm²": {"HSE06": 8.6e-17, "DD-r²SCAN": 2.8e-17, "HISS": 1.5e-16, "r²SCAN": 6e-17}, "its_range_among_the_hybrids_in_decades": 0.7, "in_HSE06": {"coupling_eV_per_u½Å": 0.028, "coupling_taken_at": "P_C–v_Si(-2)", "Sommerfeld_factor_at_300_K": 0.014, "coefficient_at_300_K_cm³_per_s": 1.7e-09, "cross_section_cm²": {"150 K": 2.9e-17, "450 K": 1.3e-16}, "its_activation_energy_near_300_K_eV": 0.03}}, "hole_capture": {"reaction": "P_C–v_Si(-2) + h⁺ → P_C–v_Si(-1)", "centre": "attractive", "energy_released_eV": {"HSE06": 2.64, "DD-r²SCAN": 2.64, "HISS": 2.69, "r²SCAN": 2.16}, "barrier_rests_on_an_extended_curve_in": "HSE06, DD-r²SCAN and r²SCAN", "barrier_on_the_curves_eV": {"HSE06": "over 2.5", "DD-r²SCAN": "over 2.5", "HISS": "not found, as the level stops moving", "r²SCAN": "over 2.5"}, "Marcus's_barrier_eV": {"HSE06": 2.03, "DD-r²SCAN": 2.1, "HISS": 0.8, "r²SCAN": 1.65}, "emitted_light_eV": {"HSE06": 2.1, "DD-r²SCAN": 2.15, "HISS": 1.62, "r²SCAN": 1.74}, "its_width_at_0_K_eV": {"HSE06": 0.35, "DD-r²SCAN": 0.34, "HISS": 0.4, "r²SCAN": 0.33}, "absorbed_light_that_frees_the_carrier_eV": {"DD-r²SCAN": 3.21, "HISS": 3.52}, "doubts_on_the_cross_section": "In HSE06 the capture releases over three times its relaxation energy, where one vibration gives far too little, and other routes usually take over. An attractive centre often captures much faster through its hydrogen-like states.", "direct_multiphonon_cross_section_at_300_K_cm²": {"HSE06": "under 1e-24", "DD-r²SCAN": "under 1e-24", "r²SCAN": "under 1e-24"}, "in_HSE06": {"coupling_eV_per_u½Å": 0.0039, "coupling_taken_at": "P_C–v_Si(-1)", "Sommerfeld_factor_at_300_K": 27.0}}, "agreement_between_methods": {"the_level_lies": {"in the gap's upper half": "HSE06, DD-r²SCAN, HISS and r²SCAN"}, "the_lower_barrier_on_the_curves_is": {"the electron's": "HSE06, DD-r²SCAN and r²SCAN"}, "the_electron's_capture_is": {"not inverted": "HSE06 and r²SCAN", "inverted": "DD-r²SCAN and HISS"}, "the_hole's_capture_is": {"inverted": "HSE06, DD-r²SCAN, HISS and r²SCAN"}, "range_of_λ_among_the_hybrids_as_percent_of_its_mean": 62}, "atoms_in_HSE06": {"orbital_that_takes_the_carrier": "By Löwdin's projections at x = 0.5 and one k-point, which can make like atoms differ, it has 23% on P1 (mostly s), 12% on C1 (mostly p), 11% on C2 (mostly p) and 10% on C3 (mostly p), and 5% on the half of the atoms that is furthest from the defect.", "bonds_and_near_distances_that_change_most_Å_from_-1_to_-2": ["C1–P1 2.250 → 2.614", "Si3–P1 2.376 → 2.246", "Si1–P1 2.362 → 2.241", "Si2–P1 2.364 → 2.244", "Si4–C1 1.902 → 1.827", "Si5–C3 1.880 → 1.821"], "columns": "atom | place at x = 0, in Å from the defect's middle | move to x = 1, in Å | moments at x = 0 and 1, in μB | Bader charges likewise", "nearest_atoms": ["P1 | 0.00 0.00 0.00 | -0.01 -0.28 -0.10 | 0.00 0.21 | -0.51 -1.40", "C1 | 1.53 1.61 -0.36 | 0.11 0.12 -0.02 | 0.00 0.13 | -2.45 -2.61", "C2 | -0.01 0.74 2.19 | 0.00 0.05 0.14 | 0.00 0.10 | -2.48 -2.64", "C3 | -1.60 1.66 -0.36 | -0.09 0.09 -0.02 | 0.00 0.11 | -2.50 -2.64", "Si1 | -0.02 -0.79 -2.23 | 0.00 -0.07 -0.04 | 0.00 0.03 | 2.45 2.65", "Si2 | 1.58 -1.72 0.39 | 0.00 -0.06 -0.02 | 0.00 0.03 | 2.40 2.63", "Si3 | -1.61 -1.70 0.39 | -0.01 -0.07 -0.02 | 0.00 0.04 | 2.36 2.62", "Si4 | 1.48 3.40 0.30 | 0.02 0.03 0.00 | 0.00 0.03 | 2.82 2.85", "Si5 | -1.54 3.42 0.29 | -0.01 0.01 0.00 | 0.00 0.03 | 2.82 2.85"]}, "curves_in_HSE06": {"columns": "x | Q in u½Å | the cell's energy in eV above its own minimum, of P_C–v_Si(-1) | of P_C–v_Si(-2). Brackets mark a point that the curve leaves out, as one charge's electrons are changing their state there or before it, and a dash one that wasn't obtained.", "points": ["-1.77 | -3.76 | 2.666 | –", "-1.42 | -3.01 | 1.469 | (2.580)", "-1.03 | -2.18 | 0.662 | 1.683", "-0.55 | -1.17 | 0.164 | 0.994", "0.00 | 0.00 | 0.000 | 0.458", "0.25 | 0.53 | 0.029 | 0.273", "0.50 | 1.06 | 0.114 | 0.128", "0.75 | 1.59 | 0.253 | 0.033", "1.00 | 2.12 | 0.444 | 0.000", "1.52 | 3.22 | 1.014 | 0.158", "2.00 | 4.24 | 1.767 | 0.602", "2.57 | 5.44 | (2.870) | 1.391", "3.14 | 6.65 | – | 2.665"]}, "host_crystal": {"primitive_cell_Å": ["3.0779 0.0000 0.0000", "-1.5390 2.6655 0.0000", "0.0000 0.0000 10.0772"], "supercell_matrix": [[0, 4, 0], [2, -1, -1], [-5, -2, 0]], "nearest_image_Å": 12.3, "means_over_directions_in_r²SCAN": {"optical_permittivity": 6.64, "static_permittivity": 10.0, "mean_longitudinal_optical_phonon_meV": 121}, "masses_of_one_band_and_valley_in_HSE06": {"electron": {"density_of_states": 0.35, "harmonic_mean": 0.34}, "hole": {"density_of_states": 1.6, "harmonic_mean": 0.68}}}, "notes_on_the_results": {"notes_with_values_in_HSE06_unless_they_name_another_method": ["The search for starts, in HSE06 or r²SCAN, met a state well under its own lowest P_C–v_Si(-1), at this charge or another, in which the host had rearranged further or another defect had formed. That state wasn't taken as a start.", "At the other charge's structure P_C–v_Si(-1) has a lower electronic state than the one whose values are given: by 0.13 eV in DD-r²SCAN (net spin 0 μB) and 0.76 eV in HISS (net spin 0 μB).", "This P_C–v_Si(-2) lies 0.05 eV above the lowest that was found at that charge, which lies on the hexagonal site of C and the quasi-cubic site of Si. The level between the two charges' lowest states, which needs a change of site, is at 2.59 eV from the valence band's edge.", "The search for starts, in HSE06 or r²SCAN, met a state a little under its own lowest P_C–v_Si(-2), at this charge or another, in which the host had rearranged further or another defect had formed. That state wasn't taken as a start.", "In HISS the level stops moving along the line before it reaches the valence band. An excited state, which an extended curve may follow, or other motions could still take it there, so this doesn't show that holes are captured slowly."]}, "run_times": ["HSE06 relaxation and search for lower electronic states in our DFT code, 3 runs (159 atoms): 18 to 22 s each on one H200.", "HSE06 in our DFT code: both charges' relaxations, the points of both curves, and the searches for lower electronic states (159 atoms): 164 s on one H200.", "HSE06 relaxation of the perfect supercell, and band edges in the primitive cell, in our DFT code (160 atoms): 12 s on one H200.", "HSE06 electron–phonon couplings with the band edges in our DFT code (159 atoms): 92 s on one H200.", "DD-r²SCAN in our DFT code: both charges' relaxations, the points of both curves, and the searches for lower electronic states (159 atoms): 210 s on one H200.", "DD-r²SCAN relaxation of the perfect supercell, and band edges in the primitive cell, in our DFT code (160 atoms): 15 s on one H100.", "HISS in our DFT code: both charges' relaxations, the points of both curves, and the searches for lower electronic states (159 atoms): 229 s on one H200.", "HISS relaxation of the perfect supercell, and band edges in the primitive cell, in our DFT code (160 atoms): 33 s on one H200.", "r²SCAN in our DFT code: both charges' relaxations, the points of both curves, and the searches for lower electronic states (159 atoms): 533 s on 32 vCPUs (AMD EPYC).", "r²SCAN relaxation of the perfect supercell, and band edges in the primitive cell, in our DFT code (160 atoms): 17 s on 32 vCPUs (AMD EPYC)."]}